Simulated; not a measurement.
{"material": "amorphous Y₀.₇La₀.₃O₁.₅ on GaN", "family": "amorphous insulators on GaN and silicon carbide", "design": {"channel": "GaN", "host": "Y", "guest": "La", "share": 0.3, "nitrogen": 0}, "what": "one periodic stack of amorphous Y₀.₇La₀.₃O₁.₅ and GaN(0001), with two interfaces", "formula": "Ga120La12Y28H18N120O69", "method": "Quenched from the melt with the learned potential PET-MAD, and partly relaxed in r²SCAN with the channel's inner planes held. The barriers use this stack's line-up, HSE06 edges for the channel, and dielectric-dependent PBE0 edges for the vibrating glass. The channel is two mirrored halves, whose backs are capped with hydrogen and face each other across a gap.", "check_against_measurements": {"summary": "Barriers for holes were compared with 18 photoemission values from three groups, mostly of simple oxides on GaN. A change of insulator within one group's values was 0.63 eV off, against 1.03 eV for predicting no change, but among the metal oxides alone it was hardly better than predicting no change. Barriers for electrons failed the same check (1.6 eV off, no better than no change), and oxynitrides, the interface's own dipole and the other properties are unchecked.", "properties": {"barrier for holes": {"bar": "missed, with an error in a change of 0.63 eV, where 0.5 was allowed and predicting no change gives 1.03", "least_change_taken_as_resolved": "0.65 eV"}}, "failed": {"barrier for electrons": "an error in a change of 1.63 eV, against a bar of 0.50 and 1.60 for predicting no change"}}, "known_limit": "Against 12 measured cases on GaN and SiC, ten of this method's conduction edges were within about 0.8 eV, as often high as low. MgO's was about 3 eV too low, and that of an oxide of Al and Ti 1.5 eV too high. So a change in the barrier for electrons between insulators was no better than predicting none.", "caveats": ["By our own rule, a cell is partly crystallised if its cations' strongest Bragg peak is over half a perfect crystal's. Glassy ones have 0.15 to 0.4 of it, and some lie between.", "The hybrid's gaps of these glasses can miss those of real films by about 2 eV either way. Silica's is 9.9 eV against a measured 8.9 (Afanas'ev and Stesmans, 2000), and MgO's barriers on GaN are 2.3 eV for holes and 0.1 for electrons, against a measured 1.2 and 2.8 (Supardan and colleagues, 2019)."], "quench_ps": 13.8, "partly_crystallised": false, "strongest_bragg_peak_of_the_cations": 0.292, "barriers_ev": {"electrons": 1.724, "holes": 0.549}, "r2scan_gap_at_one_k_point_ev": 2.241, "largest_force_left_ev_angstrom": 0.046, "structure_from_learned_potential": {"lattice_angstrom": [[9.567, 5.524, 0.0], [-9.567, 5.524, 0.0], [0.0, 0.0, 47.476]], "sites_fractional": [["Ga", 0.0084, 0.5048, 0.5905], ["Ga", 0.1684, 0.8362, 0.5952], ["Ga", 0.9947, 0.0011, 0.5937], ["Ga", 0.1567, 0.3286, 0.5908], ["Ga", 0.3376, 0.6696, 0.5928], ["Ga", 0.3283, 0.1668, 0.5933], ["Ga", 0.4983, 0.4988, 0.5817], ["Ga", 0.6701, 0.835, 0.5906], ["Ga", 0.4999, 0.9996, 0.5914], ["Ga", 0.66, 0.3282, 0.5911], ["Ga", 0.8347, 0.6649, 0.5832], ["Ga", 0.8304, 0.1739, 0.5913], ["N", 0.174, 0.6752, 0.5779], ["N", 0.3315, 0.0017, 0.579], ["N", 0.1624, 0.1633, 0.5782], ["N", 0.3303, 0.4987, 0.5778], ["N", 0.5024, 0.8332, 0.5776], ["N", 0.4946, 0.33, 0.5767], ["N", 0.6675, 0.6655, 0.5758], ["N", 0.8334, 0.0046, 0.578], ["N", 0.6621, 0.166, 0.5766], ["N", 0.832, 0.4962, 0.5778], ["N", 0.0002, 0.8352, 0.5789], ["N", 0.9985, 0.3367, 0.5761], ["Ga", 0.1683, 0.669, 0.537], ["Ga", 0.3331, 1.0, 0.5375], ["Ga", 0.1664, 0.166, 0.537], ["Ga", 0.3297, 0.5, 0.5356], ["Ga", 0.4998, 0.8335, 0.5366], ["Ga", 0.4989, 0.3297, 0.5353], ["Ga", 0.6673, 0.6686, 0.5339], ["Ga", 0.8344, 0.0017, 0.5369], ["Ga", 0.6662, 0.1655, 0.5362], ["Ga", 0.8334, 0.497, 0.5356], ["Ga", 0.0037, 0.8369, 0.5363], ["Ga", 0.9993, 0.3332, 0.5358], ["N", 0.0, 0.5, 0.5228], ["N", 0.1667, 0.8333, 0.5228], ["N", 0.0, 0.0, 0.5228], ["N", 0.1667, 0.3333, 0.5228], ["N", 0.3333, 0.6667, 0.5228], ["N", 0.3333, 0.1667, 0.5228], ["N", 0.5, 0.5, 0.5228], ["N", 0.6667, 0.8333, 0.5228], ["N", 0.5, 0.0, 0.5228], ["N", 0.6667, 0.3333, 0.5228], ["N", 0.8333, 0.6667, 0.5228], ["N", 0.8333, 0.1667, 0.5228], ["Ga", 0.0, 0.5, 0.4816], ["Ga", 0.1667, 0.8333, 0.4816], ["Ga", 0.0, 0.0, 0.4816], ["Ga", 0.1667, 0.3333, 0.4816], ["Ga", 0.3333, 0.6667, 0.4816], ["Ga", 0.3333, 0.1667, 0.4816], ["Ga", 0.5, 0.5, 0.4816], ["Ga", 0.6667, 0.8333, 0.4816], ["Ga", 0.5, 0.0, 0.4816], ["Ga", 0.6667, 0.3333, 0.4816], ["Ga", 0.8333, 0.6667, 0.4816], ["Ga", 0.8333, 0.1667, 0.4816], ["N", 0.1667, 0.6667, 0.4681], ["N", 0.3333, 1.0, 0.4681], ["N", 0.1667, 0.1667, 0.4681], ["N", 0.3333, 0.5, 0.4681], ["N", 0.5, 0.8333, 0.4681], ["N", 0.5, 0.3333, 0.4681], ["N", 0.6667, 0.6667, 0.4681], ["N", 0.8333, 1.0, 0.4681], ["N", 0.6667, 0.1667, 0.4681], ["N", 0.8333, 0.5, 0.4681], ["N", 0.0, 0.8333, 0.4681], ["N", 1.0, 0.3333, 0.4681], ["Ga", 0.1667, 0.6667, 0.4269], ["Ga", 0.3333, 1.0, 0.4269], ["Ga", 0.1667, 0.1667, 0.4269], ["Ga", 0.3333, 0.5, 0.4269], ["Ga", 0.5, 0.8333, 0.4269], ["Ga", 0.5, 0.3333, 0.4269], ["Ga", 0.6667, 0.6667, 0.4269], ["Ga", 0.8333, 1.0, 0.4269], ["Ga", 0.6667, 0.1667, 0.4269], ["Ga", 0.8333, 0.5, 0.4269], ["Ga", 0.0, 0.8333, 0.4269], ["Ga", 1.0, 0.3333, 0.4269], ["N", 0.0, 0.5, 0.4134], ["N", 0.1667, 0.8333, 0.4134], ["N", 0.0, 0.0, 0.4134], ["N", 0.1667, 0.3333, 0.4134], ["N", 0.3333, 0.6667, 0.4134], ["N", 0.3333, 0.1667, 0.4134], ["N", 0.5, 0.5, 0.4134], ["N", 0.6667, 0.8333, 0.4134], ["N", 0.5, 0.0, 0.4134], ["N", 0.6667, 0.3333, 0.4134], ["N", 0.8333, 0.6667, 0.4134], ["N", 0.8333, 0.1667, 0.4134], ["Ga", 0.0, 0.5, 0.3722], ["Ga", 0.1667, 0.8333, 0.3722], ["Ga", 0.0, 0.0, 0.3722], ["Ga", 0.1667, 0.3333, 0.3722], ["Ga", 0.3333, 0.6667, 0.3722], ["Ga", 0.3333, 0.1667, 0.3722], ["Ga", 0.5, 0.5, 0.3722], ["Ga", 0.6667, 0.8333, 0.3722], ["Ga", 0.5, 0.0, 0.3722], ["Ga", 0.6667, 0.3333, 0.3722], ["Ga", 0.8333, 0.6667, 0.3722], ["Ga", 0.8333, 0.1667, 0.3722], ["N", 0.1667, 0.6667, 0.3587], ["N", 0.3333, 1.0, 0.3587], ["N", 0.1667, 0.1667, 0.3587], ["N", 0.3333, 0.5, 0.3587], ["N", 0.5, 0.8333, 0.3587], ["N", 0.5, 0.3333, 0.3587], ["N", 0.6667, 0.6667, 0.3587], ["N", 0.8333, 1.0, 0.3587], ["N", 0.6667, 0.1667, 0.3587], ["N", 0.8333, 0.5, 0.3587], ["N", 0.0, 0.8333, 0.3587], ["N", 1.0, 0.3333, 0.3587], ["H", 0.3333, 1.0, 0.3372], ["H", 0.1667, 0.1667, 0.3372], ["H", 0.3333, 0.5, 0.3372], ["H", 0.5, 0.8333, 0.3372], ["H", 0.6667, 0.6667, 0.3372], ["H", 0.6667, 0.1667, 0.3372], ["H", 0.8333, 0.5, 0.3372], ["H", 0.0, 0.8333, 0.3372], ["H", 1.0, 0.3333, 0.3372], ["Ga", 0.9965, 0.4998, 0.0001], ["Ga", 0.1695, 0.8296, 0.0021], ["Ga", 0.9941, 0.9872, 0.9991], ["Ga", 0.1763, 0.3332, 0.996], ["Ga", 0.3199, 0.6516, 0.0042], ["Ga", 0.3338, 0.1674, 0.007], ["Ga", 0.5056, 0.5095, 0.996], ["Ga", 0.6583, 0.8404, 0.0031], ["Ga", 0.4985, 0.0007, 0.0003], ["Ga", 0.6698, 0.3247, 0.996], ["Ga", 0.8353, 0.6643, 0.9987], ["Ga", 0.8543, 0.1744, 0.0014], ["N", 0.1587, 0.6619, 0.0161], ["N", 0.3349, 0.002, 0.015], ["N", 0.1618, 0.1605, 0.0122], ["N", 0.3383, 0.4919, 0.0139], ["N", 0.4862, 0.8289, 0.015], ["N", 0.5048, 0.3359, 0.0103], ["N", 0.6709, 0.6734, 0.0122], ["N", 0.8359, 0.9994, 0.0144], ["N", 0.6745, 0.1638, 0.0124], ["N", 0.8248, 0.4945, 0.013], ["N", 0.0003, 0.8274, 0.0139], ["N", 0.0154, 0.3417, 0.0137], ["Ga", 0.1649, 0.6655, 0.056], ["Ga", 0.3336, 0.9987, 0.056], ["Ga", 0.1638, 0.1664, 0.0546], ["Ga", 0.3339, 0.4974, 0.0545], ["Ga", 0.4979, 0.8329, 0.0556], ["Ga", 0.5037, 0.3368, 0.054], ["Ga", 0.6675, 0.6671, 0.0539], ["Ga", 0.8341, 0.0003, 0.0552], ["Ga", 0.6682, 0.167, 0.054], ["Ga", 0.8324, 0.4995, 0.0541], ["Ga", 0.9994, 0.8321, 0.0547], ["Ga", 0.0032, 0.3357, 0.0545], ["N", 0.0, 0.5, 0.0682], ["N", 0.1667, 0.8333, 0.0682], ["N", 0.0, 0.0, 0.0682], ["N", 0.1667, 0.3333, 0.0682], ["N", 0.3333, 0.6667, 0.0682], ["N", 0.3333, 0.1667, 0.0682], ["N", 0.5, 0.5, 0.0682], ["N", 0.6667, 0.8333, 0.0682], ["N", 0.5, 0.0, 0.0682], ["N", 0.6667, 0.3333, 0.0682], ["N", 0.8333, 0.6667, 0.0682], ["N", 0.8333, 0.1667, 0.0682], ["Ga", 0.0, 0.5, 0.1094], ["Ga", 0.1667, 0.8333, 0.1094], ["Ga", 0.0, 0.0, 0.1094], ["Ga", 0.1667, 0.3333, 0.1094], ["Ga", 0.3333, 0.6667, 0.1094], ["Ga", 0.3333, 0.1667, 0.1094], ["Ga", 0.5, 0.5, 0.1094], ["Ga", 0.6667, 0.8333, 0.1094], ["Ga", 0.5, 0.0, 0.1094], ["Ga", 0.6667, 0.3333, 0.1094], ["Ga", 0.8333, 0.6667, 0.1094], ["Ga", 0.8333, 0.1667, 0.1094], ["N", 0.1667, 0.6667, 0.1229], ["N", 0.3333, 1.0, 0.1229], ["N", 0.1667, 0.1667, 0.1229], ["N", 0.3333, 0.5, 0.1229], ["N", 0.5, 0.8333, 0.1229], ["N", 0.5, 0.3333, 0.1229], ["N", 0.6667, 0.6667, 0.1229], ["N", 0.8333, 1.0, 0.1229], ["N", 0.6667, 0.1667, 0.1229], ["N", 0.8333, 0.5, 0.1229], ["N", 0.0, 0.8333, 0.1229], ["N", 1.0, 0.3333, 0.1229], ["Ga", 0.1667, 0.6667, 0.1641], ["Ga", 0.3333, 1.0, 0.1641], ["Ga", 0.1667, 0.1667, 0.1641], ["Ga", 0.3333, 0.5, 0.1641], ["Ga", 0.5, 0.8333, 0.1641], ["Ga", 0.5, 0.3333, 0.1641], ["Ga", 0.6667, 0.6667, 0.1641], ["Ga", 0.8333, 1.0, 0.1641], ["Ga", 0.6667, 0.1667, 0.1641], ["Ga", 0.8333, 0.5, 0.1641], ["Ga", 0.0, 0.8333, 0.1641], ["Ga", 1.0, 0.3333, 0.1641], ["N", 0.0, 0.5, 0.1776], ["N", 0.1667, 0.8333, 0.1776], ["N", 0.0, 0.0, 0.1776], ["N", 0.1667, 0.3333, 0.1776], ["N", 0.3333, 0.6667, 0.1776], ["N", 0.3333, 0.1667, 0.1776], ["N", 0.5, 0.5, 0.1776], ["N", 0.6667, 0.8333, 0.1776], ["N", 0.5, 0.0, 0.1776], ["N", 0.6667, 0.3333, 0.1776], ["N", 0.8333, 0.6667, 0.1776], ["N", 0.8333, 0.1667, 0.1776], ["Ga", 0.0, 0.5, 0.2188], ["Ga", 0.1667, 0.8333, 0.2188], ["Ga", 0.0, 0.0, 0.2188], ["Ga", 0.1667, 0.3333, 0.2188], ["Ga", 0.3333, 0.6667, 0.2188], ["Ga", 0.3333, 0.1667, 0.2188], ["Ga", 0.5, 0.5, 0.2188], ["Ga", 0.6667, 0.8333, 0.2188], ["Ga", 0.5, 0.0, 0.2188], ["Ga", 0.6667, 0.3333, 0.2188], ["Ga", 0.8333, 0.6667, 0.2188], ["Ga", 0.8333, 0.1667, 0.2188], ["N", 0.1667, 0.6667, 0.2323], ["N", 0.3333, 1.0, 0.2323], ["N", 0.1667, 0.1667, 0.2323], ["N", 0.3333, 0.5, 0.2323], ["N", 0.5, 0.8333, 0.2323], ["N", 0.5, 0.3333, 0.2323], ["N", 0.6667, 0.6667, 0.2323], ["N", 0.8333, 1.0, 0.2323], ["N", 0.6667, 0.1667, 0.2323], ["N", 0.8333, 0.5, 0.2323], ["N", 0.0, 0.8333, 0.2323], ["N", 1.0, 0.3333, 0.2323], ["H", 0.3333, 1.0, 0.2538], ["H", 0.1667, 0.1667, 0.2538], ["H", 0.3333, 0.5, 0.2538], ["H", 0.5, 0.8333, 0.2538], ["H", 0.6667, 0.6667, 0.2538], ["H", 0.6667, 0.1667, 0.2538], ["H", 0.8333, 0.5, 0.2538], ["H", 0.0, 0.8333, 0.2538], ["H", 1.0, 0.3333, 0.2538], ["O", 0.6365, 0.2569, 0.6902], ["O", 0.3485, 0.4243, 0.8703], ["La", 0.5982, 0.5771, 0.787], ["Y", 0.952, 0.1611, 0.657], ["O", 0.5095, 0.0138, 0.7446], ["La", 0.4574, 0.1496, 0.9183], ["O", 0.5316, 0.5562, 0.9585], ["Y", 0.8762, 0.5442, 0.7625], ["O", 0.7719, 0.3877, 0.8478], ["O", 0.1956, 0.3152, 0.9567], ["O", 0.1181, 0.1074, 0.8418], ["Y", 0.5273, 0.1955, 0.7741], ["O", 0.2329, 0.6756, 0.7368], ["O", 0.9207, 0.2887, 0.6878], ["O", 0.3933, 0.8227, 0.6879], ["O", 0.9551, 0.4819, 0.9625], ["O", 0.5024, 0.9923, 0.6301], ["O", 0.1661, 0.8495, 0.6341], ["O", 0.8062, 0.6671, 0.7369], ["Y", 0.5836, 0.9004, 0.7765], ["O", 0.9486, 0.2588, 0.827], ["O", 0.8391, 0.665, 0.9581], ["O", 0.0323, 0.2848, 0.9028], ["O", 0.7332, 0.8266, 0.7868], ["O", 0.271, 0.8869, 0.9085], ["La", 0.8398, 0.4141, 0.6566], ["O", 0.4134, 0.1556, 0.8723], ["La", 0.8867, 0.9033, 0.7433], ["Y", 0.6336, 0.8987, 0.8848], ["Y", 0.197, 0.6927, 0.8815], ["O", 0.2704, 0.583, 0.9127], ["O", 0.0322, 0.5124, 0.7881], ["O", 0.1548, 0.5315, 0.8494], ["La", 0.9304, 0.241, 0.777], ["O", 0.6794, 0.8007, 0.6275], ["O", 0.597, 0.6124, 0.8341], ["O", 0.1492, 0.3497, 0.7471], ["Y", 0.32, 0.9032, 0.7209], ["Y", 0.4003, 0.6213, 0.8407], ["O", 0.9984, 0.6158, 0.9111], ["O", 0.1668, 0.216, 0.6786], ["Y", 0.7315, 0.143, 0.7121], ["Y", 0.9695, 0.5598, 0.8297], ["O", 0.6158, 0.0806, 0.9031], ["La", 0.8059, 0.7817, 0.6662], ["La", 0.3761, 0.7924, 0.9416], ["O", 0.1397, 0.3211, 0.6287], ["O", 0.4065, 0.7564, 0.8034], ["Y", 0.795, 0.4843, 0.9328], ["Y", 0.198, 0.9954, 0.8678], ["Y", 0.4146, 0.6452, 0.7123], ["Y", 0.02, 0.1175, 0.931], ["Y", 0.1154, 0.3176, 0.8609], ["Y", 0.0663, 0.8222, 0.9333], ["Y", 0.2613, 0.5858, 0.7771], ["Y", 0.5546, 0.8546, 0.655], ["La", 0.6371, 0.4644, 0.7101], ["O", 0.7422, 0.5567, 0.6692], ["Y", 0.4237, 0.4972, 0.9161], ["O", 0.0219, 0.5949, 0.6876], ["La", 0.5529, 0.3906, 0.8557], ["O", 0.322, 0.0514, 0.6899], ["O", 0.5782, 0.4019, 0.9081], ["O", 0.7438, 0.0043, 0.6789], ["O", 0.236, 0.5199, 0.6834], ["O", 0.4878, 0.6751, 0.7553], ["O", 0.8322, 0.21, 0.6285], ["O", 0.6462, 0.406, 0.7602], ["O", 0.6301, 0.8755, 0.9658], ["O", 0.2027, 0.8329, 0.9648], ["O", 0.6676, 0.1252, 0.7971], ["La", 0.2398, 0.221, 0.7984], ["O", 0.9081, 0.1934, 0.9635], ["O", 0.4221, 0.7847, 0.8697], ["O", 0.3293, 0.18, 0.6324], ["O", 0.3174, 0.1527, 0.7558], ["O", 0.4905, 0.0187, 0.9616], ["O", 0.9725, 0.9447, 0.9611], ["O", 0.6674, 0.2918, 0.957], ["O", 0.1093, 0.0111, 0.9072], ["O", 0.7528, 0.9782, 0.847], ["O", 0.8526, 0.6324, 0.8012], ["Y", 0.0643, 0.4621, 0.7142], ["O", 0.7847, 0.0415, 0.7468], ["Y", 0.4899, 0.1482, 0.6552], ["Y", 0.1916, 0.6799, 0.6571], ["O", 0.325, 0.4585, 0.8029], ["O", 0.357, 0.6633, 0.6312], ["O", 0.0286, 0.5397, 0.6277], ["O", 0.9804, 0.9922, 0.6326], ["Y", 0.097, 0.4407, 0.939], ["La", 0.8843, 0.9026, 0.823], ["La", 0.3298, 0.4218, 0.6552], ["O", 0.6331, 0.3234, 0.6285], ["O", 0.4128, 0.4252, 0.7076], ["O", 0.7967, 0.9768, 0.9196], ["O", 0.4655, 0.2768, 0.81], ["O", 0.5818, 0.6993, 0.6835], ["Y", 0.7064, 0.0916, 0.9447], ["O", 0.0896, 0.7748, 0.8518], ["Y", 0.2378, 0.2384, 0.7222], ["O", 0.9923, 0.9364, 0.6974], ["Y", 0.1535, 0.0165, 0.6614], ["Y", 0.7401, 0.1771, 0.8401], ["Y", 0.7224, 0.7743, 0.9435], ["O", 0.2644, 0.6024, 0.9679], ["O", 0.8623, 0.3475, 0.7416], ["O", 0.5878, 0.7029, 0.9071], ["O", 0.0063, 0.0506, 0.7832]]}, "structure_after_r2scan": {"lattice_angstrom": [[9.567, 5.524, 0.0], [-9.567, 5.524, 0.0], [0.0, 0.0, 47.476]], "sites_fractional": [["Ga", 0.0082, 0.5055, 0.5908], ["Ga", 0.1691, 0.8375, 0.595], ["Ga", 0.9945, 0.0018, 0.5939], ["Ga", 0.1571, 0.3291, 0.5911], ["Ga", 0.3377, 0.6702, 0.5929], ["Ga", 0.3285, 0.168, 0.5934], ["Ga", 0.4993, 0.4997, 0.5826], ["Ga", 0.6701, 0.8365, 0.5908], ["Ga", 0.5001, 0.0009, 0.5915], ["Ga", 0.6605, 0.3287, 0.5911], ["Ga", 0.835, 0.6656, 0.584], ["Ga", 0.831, 0.175, 0.5917], ["N", 0.1742, 0.6757, 0.5779], ["N", 0.3322, 0.0032, 0.5788], ["N", 0.1625, 0.164, 0.5782], ["N", 0.3308, 0.4993, 0.5779], ["N", 0.5022, 0.8342, 0.5776], ["N", 0.4951, 0.3311, 0.5767], ["N", 0.6679, 0.6668, 0.5759], ["N", 0.8337, 0.0057, 0.5779], ["N", 0.6628, 0.1666, 0.5766], ["N", 0.8323, 0.4972, 0.5776], ["N", 0.0006, 0.836, 0.5789], ["N", 0.9991, 0.3377, 0.5762], ["Ga", 0.1684, 0.6691, 0.5372], ["Ga", 0.3332, 0.0003, 0.5376], ["Ga", 0.1663, 0.166, 0.5373], ["Ga", 0.3299, 0.5, 0.536], ["Ga", 0.4998, 0.8339, 0.5369], ["Ga", 0.4988, 0.33, 0.5356], ["Ga", 0.6673, 0.6686, 0.5344], ["Ga", 0.8344, 0.0021, 0.5371], ["Ga", 0.6662, 0.1656, 0.5364], ["Ga", 0.8334, 0.4974, 0.536], ["Ga", 0.0035, 0.8369, 0.5367], ["Ga", 0.9993, 0.3334, 0.5362], ["N", 0.0, 0.5, 0.5228], ["N", 0.1667, 0.8333, 0.5228], ["N", 0.0, 0.0, 0.5228], ["N", 0.1667, 0.3333, 0.5228], ["N", 0.3333, 0.6667, 0.5228], ["N", 0.3333, 0.1667, 0.5228], ["N", 0.5, 0.5, 0.5228], ["N", 0.6667, 0.8333, 0.5228], ["N", 0.5, 0.0, 0.5228], ["N", 0.6667, 0.3333, 0.5228], ["N", 0.8333, 0.6667, 0.5228], ["N", 0.8333, 0.1667, 0.5228], ["Ga", 0.0, 0.5, 0.4816], ["Ga", 0.1667, 0.8333, 0.4816], ["Ga", 0.0, 0.0, 0.4816], ["Ga", 0.1667, 0.3333, 0.4816], ["Ga", 0.3333, 0.6667, 0.4816], ["Ga", 0.3333, 0.1667, 0.4816], ["Ga", 0.5, 0.5, 0.4816], ["Ga", 0.6667, 0.8333, 0.4816], ["Ga", 0.5, 0.0, 0.4816], ["Ga", 0.6667, 0.3333, 0.4816], ["Ga", 0.8333, 0.6667, 0.4816], ["Ga", 0.8333, 0.1667, 0.4816], ["N", 0.1667, 0.6667, 0.4681], ["N", 0.3333, 1.0, 0.4681], ["N", 0.1667, 0.1667, 0.4681], ["N", 0.3333, 0.5, 0.4681], ["N", 0.5, 0.8333, 0.4681], ["N", 0.5, 0.3333, 0.4681], ["N", 0.6667, 0.6667, 0.4681], ["N", 0.8333, 1.0, 0.4681], ["N", 0.6667, 0.1667, 0.4681], ["N", 0.8333, 0.5, 0.4681], ["N", 0.0, 0.8333, 0.4681], ["N", 1.0, 0.3333, 0.4681], ["Ga", 0.1667, 0.6667, 0.4269], ["Ga", 0.3333, 1.0, 0.4269], ["Ga", 0.1667, 0.1667, 0.4269], ["Ga", 0.3333, 0.5, 0.4269], ["Ga", 0.5, 0.8333, 0.4269], ["Ga", 0.5, 0.3333, 0.4269], ["Ga", 0.6667, 0.6667, 0.4269], ["Ga", 0.8333, 1.0, 0.4269], ["Ga", 0.6667, 0.1667, 0.4269], ["Ga", 0.8333, 0.5, 0.4269], ["Ga", 0.0, 0.8333, 0.4269], ["Ga", 1.0, 0.3333, 0.4269], ["N", 0.0, 0.5, 0.4134], ["N", 0.1667, 0.8333, 0.4134], ["N", 0.0, 0.0, 0.4134], ["N", 0.1667, 0.3333, 0.4134], ["N", 0.3333, 0.6667, 0.4134], ["N", 0.3333, 0.1667, 0.4134], ["N", 0.5, 0.5, 0.4134], ["N", 0.6667, 0.8333, 0.4134], ["N", 0.5, 0.0, 0.4134], ["N", 0.6667, 0.3333, 0.4134], ["N", 0.8333, 0.6667, 0.4134], ["N", 0.8333, 0.1667, 0.4134], ["Ga", 0.0, 0.5, 0.3722], ["Ga", 0.1667, 0.8333, 0.3722], ["Ga", 0.0, 0.0, 0.3722], ["Ga", 0.1667, 0.3333, 0.3722], ["Ga", 0.3333, 0.6667, 0.3722], ["Ga", 0.3333, 0.1667, 0.3722], ["Ga", 0.5, 0.5, 0.3722], ["Ga", 0.6667, 0.8333, 0.3722], ["Ga", 0.5, 0.0, 0.3722], ["Ga", 0.6667, 0.3333, 0.3722], ["Ga", 0.8333, 0.6667, 0.3722], ["Ga", 0.8333, 0.1667, 0.3722], ["N", 0.1667, 0.6667, 0.3587], ["N", 0.3333, 1.0, 0.3587], ["N", 0.1667, 0.1667, 0.3587], ["N", 0.3333, 0.5, 0.3587], ["N", 0.5, 0.8333, 0.3587], ["N", 0.5, 0.3333, 0.3587], ["N", 0.6667, 0.6667, 0.3587], ["N", 0.8333, 1.0, 0.3587], ["N", 0.6667, 0.1667, 0.3587], ["N", 0.8333, 0.5, 0.3587], ["N", 0.0, 0.8333, 0.3587], ["N", 1.0, 0.3333, 0.3587], ["H", 0.3333, 1.0, 0.3372], ["H", 0.1667, 0.1667, 0.3372], ["H", 0.3333, 0.5, 0.3372], ["H", 0.5, 0.8333, 0.3372], ["H", 0.6667, 0.6667, 0.3372], ["H", 0.6667, 0.1667, 0.3372], ["H", 0.8333, 0.5, 0.3372], ["H", 0.0, 0.8333, 0.3372], ["H", 1.0, 0.3333, 0.3372], ["Ga", 0.9962, 0.4998, 0.9997], ["Ga", 0.1695, 0.8296, 0.0018], ["Ga", 0.9941, 0.9874, 0.999], ["Ga", 0.1758, 0.333, 0.9964], ["Ga", 0.3206, 0.6524, 0.0036], ["Ga", 0.3336, 0.1674, 0.0067], ["Ga", 0.5054, 0.5097, 0.9958], ["Ga", 0.6584, 0.8408, 0.0028], ["Ga", 0.4983, 0.0011, 1.0], ["Ga", 0.6699, 0.3246, 0.9958], ["Ga", 0.8355, 0.6645, 0.9985], ["Ga", 0.8536, 0.1744, 0.0011], ["N", 0.159, 0.6617, 0.0159], ["N", 0.335, 0.0021, 0.0149], ["N", 0.1619, 0.1605, 0.0124], ["N", 0.3383, 0.4926, 0.0138], ["N", 0.4864, 0.8292, 0.0148], ["N", 0.5049, 0.3361, 0.0103], ["N", 0.6711, 0.674, 0.0121], ["N", 0.8359, 0.9997, 0.0142], ["N", 0.6743, 0.1641, 0.0124], ["N", 0.8251, 0.4947, 0.0129], ["N", 0.0006, 0.8275, 0.0138], ["N", 0.0147, 0.3417, 0.0137], ["Ga", 0.1648, 0.6654, 0.0556], ["Ga", 0.3336, 0.9988, 0.0558], ["Ga", 0.1637, 0.1663, 0.0545], ["Ga", 0.3339, 0.4976, 0.0543], ["Ga", 0.4977, 0.8329, 0.0553], ["Ga", 0.5038, 0.3369, 0.0538], ["Ga", 0.6677, 0.6673, 0.0537], ["Ga", 0.834, 0.0004, 0.0549], ["Ga", 0.6683, 0.1671, 0.0538], ["Ga", 0.8323, 0.4995, 0.0538], ["Ga", 0.9993, 0.832, 0.0545], ["Ga", 0.0031, 0.3358, 0.0543], ["N", 0.0, 0.5, 0.0682], ["N", 0.1667, 0.8333, 0.0682], ["N", 0.0, 0.0, 0.0682], ["N", 0.1667, 0.3333, 0.0682], ["N", 0.3333, 0.6667, 0.0682], ["N", 0.3333, 0.1667, 0.0682], ["N", 0.5, 0.5, 0.0682], ["N", 0.6667, 0.8333, 0.0682], ["N", 0.5, 0.0, 0.0682], ["N", 0.6667, 0.3333, 0.0682], ["N", 0.8333, 0.6667, 0.0682], ["N", 0.8333, 0.1667, 0.0682], ["Ga", 0.0, 0.5, 0.1094], ["Ga", 0.1667, 0.8333, 0.1094], ["Ga", 0.0, 0.0, 0.1094], ["Ga", 0.1667, 0.3333, 0.1094], ["Ga", 0.3333, 0.6667, 0.1094], ["Ga", 0.3333, 0.1667, 0.1094], ["Ga", 0.5, 0.5, 0.1094], ["Ga", 0.6667, 0.8333, 0.1094], ["Ga", 0.5, 0.0, 0.1094], ["Ga", 0.6667, 0.3333, 0.1094], ["Ga", 0.8333, 0.6667, 0.1094], ["Ga", 0.8333, 0.1667, 0.1094], ["N", 0.1667, 0.6667, 0.1229], ["N", 0.3333, 1.0, 0.1229], ["N", 0.1667, 0.1667, 0.1229], ["N", 0.3333, 0.5, 0.1229], ["N", 0.5, 0.8333, 0.1229], ["N", 0.5, 0.3333, 0.1229], ["N", 0.6667, 0.6667, 0.1229], ["N", 0.8333, 1.0, 0.1229], ["N", 0.6667, 0.1667, 0.1229], ["N", 0.8333, 0.5, 0.1229], ["N", 0.0, 0.8333, 0.1229], ["N", 1.0, 0.3333, 0.1229], ["Ga", 0.1667, 0.6667, 0.1641], ["Ga", 0.3333, 1.0, 0.1641], ["Ga", 0.1667, 0.1667, 0.1641], ["Ga", 0.3333, 0.5, 0.1641], ["Ga", 0.5, 0.8333, 0.1641], ["Ga", 0.5, 0.3333, 0.1641], ["Ga", 0.6667, 0.6667, 0.1641], ["Ga", 0.8333, 1.0, 0.1641], ["Ga", 0.6667, 0.1667, 0.1641], ["Ga", 0.8333, 0.5, 0.1641], ["Ga", 0.0, 0.8333, 0.1641], ["Ga", 1.0, 0.3333, 0.1641], ["N", 0.0, 0.5, 0.1776], ["N", 0.1667, 0.8333, 0.1776], ["N", 0.0, 0.0, 0.1776], ["N", 0.1667, 0.3333, 0.1776], ["N", 0.3333, 0.6667, 0.1776], ["N", 0.3333, 0.1667, 0.1776], ["N", 0.5, 0.5, 0.1776], ["N", 0.6667, 0.8333, 0.1776], ["N", 0.5, 0.0, 0.1776], ["N", 0.6667, 0.3333, 0.1776], ["N", 0.8333, 0.6667, 0.1776], ["N", 0.8333, 0.1667, 0.1776], ["Ga", 0.0, 0.5, 0.2188], ["Ga", 0.1667, 0.8333, 0.2188], ["Ga", 0.0, 0.0, 0.2188], ["Ga", 0.1667, 0.3333, 0.2188], ["Ga", 0.3333, 0.6667, 0.2188], ["Ga", 0.3333, 0.1667, 0.2188], ["Ga", 0.5, 0.5, 0.2188], ["Ga", 0.6667, 0.8333, 0.2188], ["Ga", 0.5, 0.0, 0.2188], ["Ga", 0.6667, 0.3333, 0.2188], ["Ga", 0.8333, 0.6667, 0.2188], ["Ga", 0.8333, 0.1667, 0.2188], ["N", 0.1667, 0.6667, 0.2323], ["N", 0.3333, 1.0, 0.2323], ["N", 0.1667, 0.1667, 0.2323], ["N", 0.3333, 0.5, 0.2323], ["N", 0.5, 0.8333, 0.2323], ["N", 0.5, 0.3333, 0.2323], ["N", 0.6667, 0.6667, 0.2323], ["N", 0.8333, 1.0, 0.2323], ["N", 0.6667, 0.1667, 0.2323], ["N", 0.8333, 0.5, 0.2323], ["N", 0.0, 0.8333, 0.2323], ["N", 1.0, 0.3333, 0.2323], ["H", 0.3333, 1.0, 0.2538], ["H", 0.1667, 0.1667, 0.2538], ["H", 0.3333, 0.5, 0.2538], ["H", 0.5, 0.8333, 0.2538], ["H", 0.6667, 0.6667, 0.2538], ["H", 0.6667, 0.1667, 0.2538], ["H", 0.8333, 0.5, 0.2538], ["H", 0.0, 0.8333, 0.2538], ["H", 1.0, 0.3333, 0.2538], ["O", 0.6342, 0.2602, 0.6901], ["O", 0.3475, 0.425, 0.8701], ["La", 0.5915, 0.5816, 0.7864], ["Y", 0.9513, 0.1623, 0.6578], ["O", 0.5072, 0.0169, 0.7447], ["La", 0.4603, 0.1505, 0.9173], ["O", 0.5315, 0.5543, 0.9583], ["Y", 0.8729, 0.5495, 0.763], ["O", 0.7713, 0.3888, 0.8467], ["O", 0.1914, 0.3139, 0.9574], ["O", 0.1148, 0.1056, 0.8416], ["Y", 0.5271, 0.1996, 0.774], ["O", 0.2299, 0.6807, 0.7369], ["O", 0.9201, 0.2923, 0.6881], ["O", 0.3914, 0.8252, 0.6879], ["O", 0.9568, 0.4831, 0.9622], ["O", 0.5018, 0.9951, 0.63], ["O", 0.169, 0.8538, 0.6337], ["O", 0.8022, 0.6693, 0.7366], ["Y", 0.5809, 0.9048, 0.7767], ["O", 0.9492, 0.2587, 0.8267], ["O", 0.8395, 0.6647, 0.9583], ["O", 0.0335, 0.2855, 0.9028], ["O", 0.7295, 0.8293, 0.7858], ["O", 0.2698, 0.8872, 0.908], ["La", 0.8382, 0.4158, 0.6572], ["O", 0.4115, 0.1566, 0.8721], ["La", 0.8819, 0.9064, 0.7427], ["Y", 0.635, 0.8976, 0.884], ["Y", 0.1954, 0.6927, 0.8811], ["O", 0.2694, 0.5822, 0.9122], ["O", 0.0283, 0.5149, 0.788], ["O", 0.1533, 0.5318, 0.8492], ["La", 0.9286, 0.2453, 0.7767], ["O", 0.677, 0.8029, 0.6275], ["O", 0.5954, 0.6144, 0.8339], ["O", 0.1471, 0.357, 0.7467], ["Y", 0.3195, 0.9073, 0.721], ["Y", 0.398, 0.6205, 0.8406], ["O", 0.9971, 0.6197, 0.9107], ["O", 0.165, 0.2171, 0.6788], ["Y", 0.7297, 0.1476, 0.7123], ["Y", 0.9689, 0.5644, 0.8297], ["O", 0.6168, 0.0786, 0.9025], ["La", 0.8005, 0.7817, 0.6667], ["La", 0.3769, 0.793, 0.9404], ["O", 0.1389, 0.3226, 0.6288], ["O", 0.406, 0.7579, 0.8038], ["Y", 0.7954, 0.4852, 0.9325], ["Y", 0.1967, 0.997, 0.8677], ["Y", 0.4102, 0.648, 0.7124], ["Y", 0.0201, 0.1185, 0.931], ["Y", 0.1144, 0.3174, 0.8607], ["Y", 0.0685, 0.8255, 0.9329], ["Y", 0.2582, 0.5894, 0.7773], ["Y", 0.5525, 0.8574, 0.6554], ["La", 0.6332, 0.4659, 0.7106], ["O", 0.7369, 0.5562, 0.669], ["Y", 0.4253, 0.4973, 0.9153], ["O", 0.0207, 0.5997, 0.6873], ["La", 0.5536, 0.3915, 0.8549], ["O", 0.3205, 0.0522, 0.6896], ["O", 0.5796, 0.4039, 0.9077], ["O", 0.7411, 0.007, 0.6792], ["O", 0.2319, 0.5242, 0.6837], ["O", 0.483, 0.6797, 0.7553], ["O", 0.8323, 0.2105, 0.6287], ["O", 0.6438, 0.4128, 0.7613], ["O", 0.6314, 0.8744, 0.9655], ["O", 0.2023, 0.8326, 0.9645], ["O", 0.6682, 0.1289, 0.7969], ["La", 0.2379, 0.2206, 0.7984], ["O", 0.9052, 0.1923, 0.9633], ["O", 0.4216, 0.7834, 0.8701], ["O", 0.329, 0.1834, 0.6323], ["O", 0.3202, 0.1607, 0.7552], ["O", 0.4916, 0.0183, 0.9615], ["O", 0.9735, 0.9453, 0.9611], ["O", 0.6684, 0.2932, 0.957], ["O", 0.1158, 0.0182, 0.9078], ["O", 0.7511, 0.9767, 0.8463], ["O", 0.861, 0.6479, 0.8015], ["Y", 0.0607, 0.4678, 0.7148], ["O", 0.7815, 0.0461, 0.7467], ["Y", 0.4878, 0.1506, 0.6552], ["Y", 0.1907, 0.683, 0.6573], ["O", 0.3219, 0.46, 0.8026], ["O", 0.3558, 0.6647, 0.6312], ["O", 0.0261, 0.5439, 0.6278], ["O", 0.9792, 0.9931, 0.6325], ["Y", 0.0989, 0.4411, 0.9389], ["La", 0.8836, 0.8986, 0.8217], ["La", 0.3289, 0.4267, 0.656], ["O", 0.6328, 0.3248, 0.6283], ["O", 0.4088, 0.4283, 0.7078], ["O", 0.7979, 0.9756, 0.9191], ["O", 0.4604, 0.2696, 0.8104], ["O", 0.5741, 0.6982, 0.6829], ["Y", 0.7061, 0.0892, 0.944], ["O", 0.0904, 0.7772, 0.8518], ["Y", 0.2334, 0.2424, 0.7226], ["O", 0.9887, 0.9385, 0.6964], ["Y", 0.1521, 0.0185, 0.6616], ["Y", 0.7413, 0.1779, 0.8397], ["Y", 0.7236, 0.7742, 0.9431], ["O", 0.2676, 0.604, 0.9673], ["O", 0.8564, 0.3522, 0.7414], ["O", 0.589, 0.7031, 0.9071], ["O", 0.0084, 0.0505, 0.7816]]}, "definitions": "The barrier for holes is the channel's valence edge less the insulator's, and that for electrons is the insulator's conduction edge less the channel's. By our own rule, the glass's valence edge passes over one filled level for every 20 anions, which in oxides usually puts it 0.2 to 0.7 eV under the highest, and with nitrogen can put it further. Its conduction edge passes over up to as many empty levels that are spread over fewer than ten atoms.", "run_times": ["r²SCAN and HSE06 on the channel's crystal (4 atoms): 11 s on 16 vCPUs (Intel Xeon).", "melt, quench and vibrations of the glass with PET-MAD, 6 runs (100 atoms): 832 to 2,597 s each on 4 vCPUs (AMD EPYC, Intel Xeon).", "r²SCAN relaxation of the glass in the DFT code, 6 runs (100 atoms): 227 to 1,230 s each on 16 vCPUs (AMD EPYC, Intel Xeon).", "levels of the glass in the DFT code, once with HSE06 and twice with dielectric-dependent PBE0, 6 runs (100 atoms): 257 to 432 s each on 16 vCPUs (AMD EPYC, Intel Xeon).", "melt and quench of the insulator on the channel with PET-MAD, 10 runs (277 atoms): 677 to 1,670 s each on 16 vCPUs (AMD EPYC, Intel Xeon).", "r²SCAN relaxation of the stack in the DFT code, 10 runs (367 atoms): 341 to 1,315 s each on 16 vCPUs (Intel Xeon)."]}